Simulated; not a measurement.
{"formula": "BaNb4O6", "space_group": "P4/mmm", "property": "dilute substitutional solute", "of": {"solute": "Te"}, "method": {"name": "r²SCAN supercell, relaxed in a fixed cell and corrected for its strain", "program": "dft", "known_error": "In pure non-magnetic metals, plain r²SCAN missed 22 measured heats of solution by 0.13 eV on average and up to 0.5, 32 changes of volume by 0.6 Å³ and up to 3.8, with transition metals' the worst, and 18 bindings with a vacancy by 0.07 eV and up to 0.2, and all three heats at saturation were 0.3 to 0.7 eV too high; no compound was checked."}, "notes": ["One atom of Te took the place of one of O or Nb or Ba in a supercell of 66 atoms that repeats every 9.4 Å, and the atoms were relaxed in the fixed cell. Each of six unlike sites was calculated.", "An element's sites are numbered in the order in which the structure lists them."], "values": {"replaces": "O", "site": ["O", "1c", 0.5, 0.5, 0], "heat_of_solution_from_its_element_eV": 3.8, "chemical_potential_of_the_replaced_atom_for_that_heat_from_its_element_eV": -4.53, "heat_of_solution_at_saturation_eV": 5.65, "change_of_volume_Å3_per_solute_atom": 24.7}, "structure": {"cell": {"a": 4.193, "c": 8.215}, "sites": [["Ba", "1a", 0, 0, 0], ["Nb", "2e", 0, 0.5, 0.5], ["Nb", "2h", 0.5, 0.5, 0.2536], ["O", "1b", 0, 0, 0.5], ["O", "1c", 0.5, 0.5, 0], ["O", "4i", 0, 0.5, 0.243]], "relaxed_in": "r²SCAN", "starting_structure": "a calculated one from the Materials Project"}, "ground_state": {"method": "r²SCAN", "program": "dft", "energy_above_hull_meV_per_atom": 0, "magnetic_order": "none"}, "notes_on_the_results": {"notes": ["Its heat of solution on O2 is 3.80 eV, counted from trigonal Te (space group P3_121). That is for the growth of the host that favours the solute most, with a chemical potential, counted from the element at 0 K, of −4.53 eV for O, in equilibrium with elemental Nb and solid Ba₂Nb₅O₉ from the Materials Project. The heat would be 4.26 eV on Nb1, 4.47 eV on O3, 5.05 eV on Nb2, 5.20 eV on Ba and 6.33 eV on O1, in the growth that favours each. So those differences needn't be site preferences. The Te prefers the site of O2 to that of Nb1 by 0.66 eV where the host is grown poorest in O, and the site of O2 to that of Nb1 by 0.24 eV where it is poorest in Nb or Ba. At saturation the heat on O2 is 5.65 eV, with chemical potentials, counted from the elements at 0 K, of −1.63 eV for Te and −4.32 eV for O, in equilibrium with solid Ba₃Nb₁₆O₂₃ from the Materials Project and solid BaTe from the Materials Project. The higher the heat at saturation, the less dissolves.", "With the Te on O2, relaxing moves the nearest atoms: 2 Nb by 0.38 Å outwards. The Te stays on the site, and as nearest neighbours has 2 Nb at 2.46 Å. By the cell's stress and the host's bulk modulus, each atom of Te would swell the crystal by 24.7 Å³, or 188% of a mean atom's volume. For the fixed cell's strain, 0.32 eV has been taken off its energy there. For a large misfit, larger cells changed the heats by up to 0.2 eV in our three tests, and may change them by more. This state has no moments, and no run started with one on the solute.", "On Nb1 the Te would change the volume by +6.2 Å³, has next to no moment, and has 4 O at 2.39 to 2.76 Å. On O3 it would change the volume by +24.6 Å³, ends 0.55 Å off the site, has next to no moment, and has 3 Nb at 2.49 to 2.72 Å, 2 O at 2.93 Å and 2 Ba at 2.98 Å. On Nb2 it would change the volume by +17.8 Å³, ends 0.52 Å off the site, has next to no moment, and has 5 O at 2.44 to 2.78 Å and 4 Nb at 2.66 Å. On Ba it would change the volume by +2.6 Å³, has a moment of 1.09 μB, and has 12 O at 3.01 to 3.24 Å and 8 Nb at 3.59 Å.", "No site between the atoms was calculated. Each cell was relaxed again after the Te had been pushed 0.3 Å off its place, so that no symmetry could hold it. That lowered the cell's energy by 1.43 eV for the lone Te on O1, and the results above are for that form. A lower form may still have been missed. Zero-point motion and the entropy of vibrations are left out."]}, "run_times": {"this_property": ["Choice of a supercell: 3 s on 16 vCPUs (AMD EPYC).", "r²SCAN single point, 17 runs: from 27 s (11 atoms, 960 k-points) to 4.0 min (66 atoms, 160 k-points, spin-polarised) on 16 vCPUs (AMD EPYC), summing to 28 min.", "r²SCAN relaxation in a fixed cell, 20 runs (66 atoms, 3×3×3 k-mesh): from 32 s (5 steps) to 3.2 min (spin-polarised, 6 steps) on 16 vCPUs (AMD EPYC), summing to 26 min.", "Together these used 14 vCPU-hours.", "Its runs, timed or not, include those on the perfect crystal, but not any shared ones behind its elements' energies and its competing phases."]}}